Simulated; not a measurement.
{"formula": "CaPtInGa", "space_group": "C2/m", "property": "relaxed structure and formation energy", "method": {"name": "r²SCAN", "program": "our DFT code", "known_error": "On alloys and other crystals with few anions or none in our tests, it missed measured formation enthalpies by 0.05 eV per atom and volumes by 1.5% on average. Its competing phases and elements may have used one too. Put on one zero, their energies agreed within 0.13 meV per atom in nine of ten, but about one magnetic run in fifty ended in another state."}, "notes": ["A learned potential took the relaxation's first steps, and DFT finished it. No distortion of lower symmetry was looked for, except any that an order of spins or orbitals brings, so the crystal may be unstable against one.", "The values with spin–orbit coupling rest on a further run, with no atom moved. All the others leave it out. In our tests on six compounds, our DFT code and VASP differed by 0.01 eV per atom on average in the coupling's effect on the formation energy.", "The hull is built from a list of measured and predicted phases of these elements, in the same method. Most of those were relaxed by a learned potential and then loosely by DFT, which in a few left the potential's cell as it was.", "In our tests the cohesive energies of 22 transition metals missed by 0.4 eV per atom on average, and a compound carries its elements' errors in proportion.", "The states at the Fermi level are averaged over about 0.1 eV.", "The formation energy is relative to fcc Ca, fcc Pt, tetragonal In and α-Ga.", "Our list of phases has no other structure of this formula, so none was compared."], "structure": {"cell": {"a": 10.39, "b": 4.319, "c": 7.455, "beta": 91.37}, "sites": [["Ca", "4i", 0.0694, 0, 0.2733], ["Pt", "4i", 0.2131, 0, 0.7262], ["In", "4i", 0.3556, 0, 0.0503], ["Ga", "4i", 0.3532, 0, 0.4437]], "relaxed_in": "r²SCAN", "before_relaxation": {"source": "a calculated one from the Open Quantum Materials Database", "space_group": "C2/m", "cell": {"a": 10.461, "b": 4.349, "c": 7.578, "beta": 91.67}, "sites": [["Ca", "4i", 0.0688, 0, 0.272], ["Pt", "4i", 0.2145, 0, 0.7261], ["In", "4i", 0.3563, 0, 0.0512], ["Ga", "4i", 0.355, 0, 0.4456]]}}, "values": {"formation_energy_eV_per_atom": -0.84, "energy_above_hull_meV_per_atom": 0, "cohesive_energy_eV_per_atom": 4.09, "band_gap_eV": 0.0, "states_at_fermi_level_per_eV_per_atom": 0.39, "unenhanced_sommerfeld_coefficient_mJ_per_K2_per_mol_of_atoms": 0.92, "density_g_per_cm3": 8.34, "volume_Å3_per_atom": 20.9, "magnetic_order": "none", "formation_energy_with_spin_orbit_eV_per_atom": -0.828, "band_gap_with_spin_orbit_eV": 0.0, "states_at_fermi_level_with_spin_orbit_per_eV_per_atom": 0.39, "dimensions_of_bonding": 3, "is_polar": false, "nearest_neighbours_Å": {"Pt–Ga": 2.59, "Pt–In": 2.8, "Ca–Pt": 2.94}, "neighbours": {"Ca": "3 Pt (1 at 2.94 and 2 at 3.13 Å), 5 Ga (2 at 3.11, 1 at 3.18 and 2 at 3.38 Å), 5 In (2 at 3.34, 1 at 3.44 and 2 at 3.49 Å) and 1 Ca at 3.71 Å [1 more Pt at 3.66 Å]", "Pt": "3 Ga at 2.59 Å, 3 In (1 at 2.80 and 2 at 2.83 Å) and 3 Ca (1 at 2.94 and 2 at 3.13 Å)", "In": "3 Pt (1 at 2.80 and 2 at 2.83 Å), 1 Ga at 2.93 Å, 3 In (1 at 3.11 and 2 at 3.16 Å) and 5 Ca (2 at 3.34, 1 at 3.44 and 2 at 3.49 Å)", "Ga": "3 Pt at 2.59 Å, 1 In at 2.93 Å, 5 Ca (2 at 3.11, 1 at 3.18 and 2 at 3.38 Å) and 3 Ga (1 at 3.14 and 2 at 3.17 Å)"}, "lowest_mixture_of_other_formulas": [{"formula": "CaPtGa2", "space_group": "Cmcm", "share_of_atoms": 0.5, "formation_energy_eV_per_atom": -0.853, "structure_is_by_analogy": true}, {"formula": "CaPtIn2", "space_group": "Cmcm", "share_of_atoms": 0.5, "formation_energy_eV_per_atom": -0.824, "structure_is_from": "the Materials Project"}], "energy_above_that_mixture_meV_per_atom": -1}, "notes_on_the_results": {"notes": ["The relaxed crystal is itself among the listed phases, one from OQMD.", "No moments survive from a start with parallel spins."]}, "run_times": {"relaxation_and_ground_state": ["The learned potential PET-MAD, first guess at the structure, which DFT may not use (8 atoms): 11 s on 4 vCPUs (AMD EPYC).", "Our DFT code, r²SCAN single point, 2 runs (8 atoms): 12 s (225 k-points, light settings) and 15 s (60 k-points, spin-polarised) on 4 vCPUs (AMD EPYC).", "Our DFT code, r²SCAN single point, 2 runs (8 atoms): 9 s (540 k-points) and 9 s (225 k-points, spin-polarised, light settings) on 16 vCPUs (AMD EPYC).", "Our DFT code, r²SCAN relaxation (8 atoms, 240 k-points, 6 steps): 16 s on 16 vCPUs (AMD EPYC).", "Our DFT code, r²SCAN single point with band energies (8 atoms, 288 k-points, bands at 377 k-points): 13 s on 16 vCPUs (AMD EPYC).", "Our DFT code, r²SCAN single point with density of states (8 atoms, 108 k-points, 864-point k-mesh for the density of states): 11 s on 16 vCPUs (AMD EPYC).", "Our DFT code, r²SCAN+SOC single point with density of states (8 atoms, 108 k-points, 864-point k-mesh for the density of states): 39 s on 16 vCPUs (AMD EPYC).", "Together these used 28 vCPU-minutes."]}}